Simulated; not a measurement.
{"formula": "Sr2NpO4", "space_group": "Pbam", "property": "orbital make-up of the electronic states", "method": {"name": "r²SCAN+U (U = 1 eV on Np), with Löwdin's projections of the states", "program": "dft", "known_error": "We haven't tested it with a U on an f shell, and without a U another choice of orbitals often changes a share by 10 to 60% of itself, and typically moves a centre by 0.1 eV, or by 0.3 for an early metal's d and 0.7 for a metal's p."}, "notes": ["The DFT code projects the states on free atoms' orbitals, made orthogonal by Löwdin's method, and our own script averages over energy, so counts and shares are approximate.", "A shell's centre is the mean energy of the middle 80% of its filled states, over all its element's atoms, and its marks are the means around their 10% and 90% points. Its count includes its share of the bonds, so a formally empty shell has one too.", "What a shell has below the lowest energy that is counted, as in the 2s bands of N, O and F, is left out, so its count can be short.", "Energies are from the valence-band top, and states are counted down to −12 eV. A shell may have gaps between its marks, so its centre is a mean and needn't be a level. Weight in a distant band can pull a mark far out, and the centre too.", "The U lowers the filled states of the shell that it acts on and raises the empty ones, so these figures depend on its size.", "In reality the 5f states of Np are much changed by spin–orbit coupling and by correlation, which are left out, so their figures are only a rough guide.", "The shares of the highest filled and the lowest empty state are means over any states that are degenerate with them. Those within 0.3 eV can differ, since a flatter band nearby can outweigh that state.", "The rest of the states lies in shells that aren't named, such as most elements' outer s, or in no orbital, as between the atoms. Most metals' empty p shells aren't projected on, so their neighbours' counts and shares take in part of that weight.", "The empty d shell of Sr is projected on for the shares, and not for the counts.", "The d shells of Sr and Np are wide enough to take in part of the neighbours' states, so their weight in the filled states can be too high.", "The remaining notes are on the crystal's structure and ground state.", "The ground state's moments on neptunium are the spins alone, without the orbital moments that spin–orbit coupling brings. The real moments on neptunium, and their order, may be quite different, or they may vanish.", "r²SCAN+U can choose the wrong magnetic order, or give one to a crystal that really has none."], "caution": "The crystal's structure or ground state is in some doubt; see the notes after the results.", "values": {"filled_shells": {"Np 6d": {"electrons_per_atom": 1.5, "centre_eV": -3.77, "lower_mark_eV": -4.4, "upper_mark_eV": -2.8}, "Np 5f": {"electrons_per_atom": 3.8, "centre_eV": -0.93, "lower_mark_eV": -3.1, "upper_mark_eV": -0.1}, "O 2p": {"electrons_per_atom": 5.0, "centre_eV": -3.03, "lower_mark_eV": -4.1, "upper_mark_eV": -2.1}}, "shares_within_0.3_eV_of_the_valence_band_top_percent": {"Np 5f": 82, "O 2p": 15, "Sr 4d": 2, "the rest": 1}, "shares_within_0.3_eV_of_the_conduction_band_bottom_percent": {"Np 5f": 81, "Sr 4d": 8, "O 2p": 4, "Np 6d": 3, "the rest": 3}, "shares_of_the_highest_filled_state_percent": {"Np 5f": 76, "O 2p": 22, "Sr 4d": 1, "the rest": 1}, "shares_of_the_lowest_empty_state_percent": {"Np 5f": 72, "Sr 4d": 22, "O 2p": 3, "the rest": 3}, "other_spins_edge_below_the_valence_band_top_eV": 1.68, "other_spins_edge_above_the_conduction_band_bottom_eV": 0.4, "top_and_bottom_have_opposite_spins": false}, "structure": {"cell": {"a": 6.123, "b": 10.397, "c": 3.595}, "sites": [["Sr", "4g", 0.0624, 0.3206, 0], ["Np", "2b", 0, 0, 0.5], ["O", "4g", 0.2266, 0.0438, 0], ["O", "4h", 0.1428, 0.8064, 0.5]], "relaxed_in": "r²SCAN+U (U = 1 eV on Np)", "starting_structure": "a calculated one from the Open Quantum Materials Database"}, "ground_state": {"method": "r²SCAN+U", "program": "dft", "energy_above_hull_meV_per_atom": 0, "magnetic_order": "ferromagnetic", "kind_of_order_is_decided_in_this_method": false}, "notes_on_the_results": {"notes": ["The remaining notes are on the crystal's structure and ground state.", "The magnetic order is undecided, since the lowest states are too close to rank with confidence.", "The electrons with a U may settle in several states, and this is the lowest that a search found in this cell."]}, "run_times": {"this_property": ["r²SCAN+U single point with density of states, 2 runs (14 atoms, 84 k-points, 864-point k-mesh for the density of states, spin-polarised): 76 to 78 s each on 16 vCPUs (Intel Xeon).", "Of these, the runs added for the analysis of the shells (methods run: r²SCAN+U) used 20 vCPU-minutes.", "Of these, the runs added for the analysis of the band edges (methods run: r²SCAN+U) used 21 vCPU-minutes.", "A calculation may also rest on runs that weren't added for it."]}}